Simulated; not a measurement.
{"formula": "Fr2Mg3F8", "space_group": "C2/m", "property": "spin–orbit splittings at the band edges", "method": {"name": "r²SCAN with spin–orbit coupling", "program": "dft", "known_error": "In our tests on 11 semiconductors with no atom heavier than tellurium, r²SCAN's split-off energies were typically 5% under the measured ones (in Carrier and Wei, arXiv:cond-mat/0403409), while its gaps are usually too narrow, and its spin splittings have had only one test against measurement (Sakano et al., arXiv:1205.3005)."}, "notes": ["The bands, and so the gap, were made self-consistent with spin–orbit coupling, with no atom moved.", "The crystal has an inversion, which with time reversal keeps every level twofold, so no band's spins are split.", "Coordinates of k are in the reciprocal axes of the conventional cell.", "The remaining notes are on the crystal's structure and ground state.", "Nearly all the compounds of Fr from which the hull is built are copies of like elements' compounds, so a missing competing phase is likelier than usual.", "The gap of a halide in r²SCAN is typically 25 to 35% too narrow, by our tests.", "With spin–orbit coupling a gap in r²SCAN is usually too narrow, so it needn't be nearer the real one than the gap without."], "structure": {"cell": {"a": 14.317, "b": 6.283, "c": 5.353, "beta": 108.61}, "sites": [["Fr", "4i", 0.2764, 0, 0.8102], ["Mg", "2a", 0, 0, 0], ["Mg", "4h", 0, 0.2574, 0.5], ["F", "4i", 0.0759, 0, 0.396], ["F", "4i", 0.4128, 0, 0.517], ["F", "8j", 0.0746, 0.2155, 0.8752]], "relaxed_in": "r²SCAN", "starting_structure": "a guess, made by putting other elements into another crystal's structure, with its cell estimated from like compounds, by learned potentials and a fit to DFT's volumes"}, "values": {"r²SCAN_gap_without_the_coupling_eV": 6.16, "r²SCAN_gap_with_the_coupling_eV": 6.02, "valence_top_at": "near k = (0, 0.25, 0)", "conduction_bottom_at": "Γ", "valence_spin_splitting_meV": 0, "valence_spin_splitting_coefficient_α_eV_Å": 0, "conduction_spin_splitting_meV": 0, "conduction_spin_splitting_coefficient_α_eV_Å": 0}, "ground_state": {"method": "r²SCAN", "program": "dft", "energy_above_hull_meV_per_atom": 48, "magnetic_order": "none"}, "notes_on_the_results": {"notes": ["Without the coupling, neither edge is a threefold level that lies clear of the other bands, so no split-off energy is given."]}, "run_times": {"this_property": ["r²SCAN+SOC single point with band energies (13 atoms, 48 k-points, with a search for the band edges over many further k-points): 3.9 min on 16 vCPUs (Intel Xeon)."]}}